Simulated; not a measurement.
{"what": "The least recoil energy that knocks F off a surface, as in sputtering and in the ion step of plasma atomic layer etching", "surface": "bare amorphous HfO₂, then modified (added HF: 1 in the cell, or 0.8 per nm²)", "kick": "It's given to the F atom, along the outward normal.", "series": "Other records change the material, its ending, the modifier, its coverage, the kicked atoms or the angle.", "method": "Born–Oppenheimer molecular dynamics in plane-wave PAW DFT, with r²SCAN in VASP, a cutoff of 400 eV and no dipole correction. It has Γ alone, Gaussian smearing of 0.08 eV, whose free energy it follows, and the PAW files F, H, Hf_pv and O.", "search": "The kicked atoms are given one common velocity, and the rest start still, at 0 K. Velocity Verlet moves them on VASP's forces, with no thermostat and a time step that keeps each move under about 0.1 Å. As bonds stretch, the electrons are solved again from spin-polarised starts, and a lower state is taken. A trial near the threshold then goes back to about where that state became the lower. The energy that it still gains is added to the outward motion of the kicked atoms and their ligands. A trial ends once the leading atom has turned back, or has come clear, with whatever it carries, by 2.5 Å more than the covalent radii's sum and at least 4 Å, or by 0.8 Å less once it's over the whole slab and pulled by under 0.2 eV/Å. One that does neither in 1.6 ps or 700 steps, or that nears the slab's next image, counts as not leaving. One that is clear counts as leaving if it has energy to spare. That is its kinetic energy along the normal, less the binding that remains and the numerical drift of the total energy, of which a hot molecule, or one with atoms that weren't kicked, is charged only its rise's share. The binding comes from the slab and the fragment calculated apart, each neutral and as it stands. Kicks are tried until one that takes it off and one that doesn't lie within 6%. That assumes that a stronger kick never does less, which can fail where the atom runs into others or can take them with it. Where that seemed likely, a weaker kick was tried too.", "limits": "This is one site and one direction, and counts only the first flight. What leaves is taken to be neutral, and the electrons stay in their lowest state that was found. Their total spin is free to change, which a real flight may be too quick for, and would then cost more. There are no vibrations, which would spread the threshold, and no spin–orbit coupling, which would lower it for a heavy open-shell atom. It isn't the ion energy at which sputtering begins, since an ion passes on only part of its energy, and that has to be turned outwards.", "check_against_measurements": "Three thresholds in r²SCAN were checked against electron-beam damage. A threshold's largest part is the energy to free an atom, which was checked by 24 elements' cohesive energies, without zero-point or spin–orbit terms. In r²SCAN those are a mean of 0.36 eV (6%) off, and the differences between elements 0.51 eV (25%), of which 94% have the right sign. The three thresholds meet the marks that were set beforehand, and those differences miss theirs, of 20%. Neither check has a surface of this sort, so it's unchecked.", "slab": "Hf₂₈FH₇O₅₉, over 119 Å². The slab was cut from a glass that the learned potential PET-MAD-S 1.6 quenched from the melt, and that r²SCAN+rVV10 relaxed to zero stress. Its lower part is held, and carries three split water molecules. That potential placed the water, and annealed the slab, and r²SCAN+rVV10 then chose among several forms. Of the surface before its modification: This is one patch of 1.2 nm² of one glass, whose sites differ from each other and from other patches'. The modified layer is the lowest, in r²SCAN+rVV10 in our DFT code, of those that learned potentials proposed after 5,051 trial structures. A plasma leaves a layer that is less ordered, and often thicker. Its lattice is r²SCAN+rVV10's, from our DFT code. Its free atoms were relaxed in r²SCAN in VASP, to a largest force of 0.04 eV/Å.", "threshold_in_r²SCAN": {"eV": 7.83, "between_eV": [7.526, 7.94], "found": "where the spare energy vanishes, by interpolation", "the_F_leaves_just_above_it_as": "F", "ratio_to_the_frozen_removal_energy": 1.09}, "doubts": ["Some of these results are doubtful; see the notes after them."], "the_kicked_atoms": {"about": "In r²SCAN, before the kick. Bonds are judged by distance, up to 1.25 times the covalent radii's sum, but none is counted between a compound's cations, and only one for an H on a non-metal. Bader's charges scatter by about 0.1 e between like atoms.", "kicked_mass_Da": 19.0, "depth_of_the_F_under_the_highest_atom_Å": 0.21, "bonds_to_the_rest_Å": {"F–Hf": [1.91]}, "Bader_charges_e": {"the_kicked_F": -0.7, "mean_of_the_atoms_that_hold_it": {"Hf": 2.66}}, "the_slab's_gap_on_these_k_points_eV": 4.41}, "frozen_removal_energy": {"about": "The energy to take the kicked atoms far away with every atom frozen, theirs and the slab's, as single points on the r²SCAN structure. The slab and the free atoms are each neutral, and each the lowest that a few starting spins led to. The other methods start from r²SCAN's electronic states, and only rVV10 has long-range dispersion. Nothing relaxes, so it's more than a desorption energy.", "eV": {"r²SCAN": 7.22, "r²SCAN+rVV10": 7.25, "PBEsol": 7.52, "RPBE": 6.94, "HSE06": 7.04}, "the_methods": "agree that it costs energy", "spread_eV": 0.58, "spread_%_of_r²SCAN's": 8.0, "moments_in_r²SCAN_μB": {"free F": 1, "the slab that is left": 1.0}}, "trials_in_r²SCAN": [{"kick_eV": 7.526, "outcome": "F comes clear, but would fall back", "after_fs": 54, "steps_calculated": 41, "highest_rise_Å": 3.11, "kinetic_energy_along_the_normal_eV": 1.73, "binding_that_remains_eV": 1.91, "spare_eV": -0.3, "gained_by_changes_of_spin_state_eV": 0.03, "drift_of_the_total_energy_%_of_the_kick": 1.6}, {"kick_eV": 7.94, "outcome": "F leaves", "after_fs": 50, "steps_calculated": 37, "highest_rise_Å": 3.09, "kinetic_energy_along_the_normal_eV": 2.16, "binding_that_remains_eV": 1.93, "spare_eV": 0.11, "gained_by_changes_of_spin_state_eV": 0.04, "drift_of_the_total_energy_%_of_the_kick": 1.6}, {"kick_eV": 8.377, "outcome": "F leaves", "after_fs": 47, "steps_calculated": 36, "highest_rise_Å": 3.11, "kinetic_energy_along_the_normal_eV": 2.6, "binding_that_remains_eV": 1.93, "spare_eV": 0.54, "gained_by_changes_of_spin_state_eV": 0.04, "drift_of_the_total_energy_%_of_the_kick": 1.6}, {"kick_eV": 10.4, "outcome": "F leaves", "after_fs": 39, "steps_calculated": 37, "highest_rise_Å": 3.13, "kinetic_energy_along_the_normal_eV": 4.62, "binding_that_remains_eV": 1.94, "spare_eV": 2.56, "gained_by_changes_of_spin_state_eV": 0.03, "drift_of_the_total_energy_%_of_the_kick": 1.2}], "the_slowest_flight_that_left": {"about": "In r²SCAN, after the kick of 7.94 eV. The rise, the kinetic energy and the pull are along the normal, for the centre of mass of the kicked atoms with any ligands that hung on them, less any that have broken away. Their moment is that within the PAW spheres, which hold only part of it.", "columns": ["fs", "rise_Å", "kinetic_energy_eV", "the_cell's_potential_energy_eV", "pull_back_eV_per_Å", "moment_μB"], "rows": [[6.2, 0.54, 6.53, 1.44, 3.58, 0.0], [13.25, 1.07, 4.86, 3.06, 2.65, 0.0], [19.95, 1.51, 3.85, 4.0, 1.93, 0.0], [28.84, 2.03, 3.03, 4.83, 1.25, 0.0], [37.84, 2.51, 2.52, 5.34, 0.89, 0.0], [48.34, 3.02, 2.2, 5.64, 0.5, 0.28]], "hardest_pull_eV_per_Å": 3.58, "at_a_rise_of_Å": 0.54, "as_F_comes_clear": {"angle_from_the_normal_deg": 7, "kinetic_energy_of_its_sideways_motion_eV": 0.04, "kinetic_energy_of_the_slab_eV": 0.2, "largest_move_of_an_atom_of_the_slab_Å": 0.24}}, "least_energy_of_a_particle_that_could_give_the_kick": {"about": "By the kinematics of one elastic head-on collision, from the r²SCAN threshold. They hold only for one direct hit from behind the atom, as by an electron that has crossed a thin foil, and aren't thresholds for a plasma's ions.", "an_ion_eV": {"He": 13.6, "Ne": 7.84, "Ar": 8.96, "Kr": 13.0, "Xe": 17.7}, "an_electron_keV": 63.8}, "tests_of_the_method": {"The frozen removal energy in r²SCAN on a shifted 2×2 mesh": {"eV": 7.22, "difference_eV": 0.01, "difference_%": 0.1}}, "structure": {"about": "In Å, with atoms counted from 0.", "cell": [[11.045, 0.0, 0.0], [-0.301, 10.819, 0.0], [0.0, 0.0, 25.5]], "symbols": ["O", "O", "O", "Hf", "Hf", "O", "O", "O", "Hf", "O", "Hf", "Hf", "O", "O", "O", "O", "O", "Hf", "O", "Hf", "Hf", "O", "O", "O", "O", "O", "O", "Hf", "O", "O", "Hf", "O", "Hf", "Hf", "O", "Hf", "O", "O", "O", "Hf", "O", "H", "H", "O", "H", "H", "O", "H", "H", "O", "Hf", "O", "O", "O", "O", "O", "Hf", "Hf", "O", "O", "Hf", "O", "O", "Hf", "O", "O", "O", "O", "Hf", "O", "Hf", "O", "Hf", "O", "O", "O", "O", "Hf", "O", "Hf", "O", "Hf", "Hf", "O", "O", "O", "O", "Hf", "O", "O", "O", "O", "Hf", "F", "H"], "positions": [[4.261, 1.958, 4.916], [9.528, 8.735, 4.066], [10.165, 4.413, 4.75], [1.026, 4.792, 4.981], [-0.088, 9.996, 4.558], [4.146, 7.474, 2.655], [6.901, 8.256, 4.61], [1.971, 3.436, 3.627], [3.057, 7.979, 4.209], [5.046, 4.194, 6.951], [2.333, 1.742, 4.914], [5.618, 2.347, 6.356], [9.872, 0.572, 5.287], [7.57, 2.533, 5.751], [1.544, 9.102, 3.87], [0.983, 5.385, 6.872], [2.018, 6.307, 4.3], [8.725, 8.243, 5.782], [9.403, 6.454, 6.39], [8.717, 4.309, 6.109], [5.617, 9.168, 6.042], [10.53, 9.066, 6.431], [4.279, 2.08, 8.061], [5.564, 0.263, 6.567], [1.72, 0.124, 5.932], [3.958, 7.954, 6.117], [6.887, 7.56, 6.973], [8.797, 1.012, 6.78], [7.66, 9.826, 6.836], [9.74, 2.813, 7.216], [-0.152, 6.857, 7.828], [7.726, 4.499, 7.956], [0.732, 10.249, 7.7], [0.517, 3.438, 7.92], [1.548, 3.061, 6.13], [6.206, 5.764, 7.69], [1.466, 8.172, 7.661], [6.846, 1.814, 8.203], [5.192, 9.052, 8.168], [3.387, 7.977, 8.179], [6.962, 5.309, 5.578], [6.879, 6.044, 4.958], [6.892, 8.544, 3.691], [1.034, 0.885, 3.479], [0.503, 1.544, 3.021], [2.618, 3.776, 3.006], [4.565, 9.685, 4.312], [4.377, 10.627, 4.22], [3.936, 6.808, 2.0], [4.173, 6.14, 8.312], [4.016, 3.957, 8.747], [9.419, 8.088, 8.828], [9.934, 0.194, 8.286], [10.328, 5.056, 8.612], [5.77, 4.429, 9.622], [2.809, 10.183, 8.545], [5.141, 0.29, 8.636], [7.39, 8.715, 8.74], [0.978, 1.49, 8.365], [3.827, 2.857, 10.577], [7.471, 3.129, 9.613], [-0.057, 3.131, 10.172], [0.469, 6.848, 9.948], [5.078, 4.253, 11.739], [6.785, 6.888, 9.402], [0.47, 9.937, 9.713], [4.45, 0.221, 10.521], [6.678, 10.44, 9.567], [10.751, 1.05, 10.014], [8.406, 4.72, 10.677], [10.396, 5.159, 10.597], [8.749, 1.659, 10.392], [2.283, 10.081, 10.748], [2.047, 4.07, 9.131], [6.318, 2.547, 11.185], [7.93, 8.662, 10.926], [3.054, 8.127, 10.255], [10.282, 8.553, 10.788], [6.256, 5.759, 12.318], [7.587, 6.537, 11.186], [4.524, 2.927, 13.103], [7.677, 10.761, 11.245], [5.013, 1.239, 12.169], [1.546, 1.256, 11.098], [9.693, 10.445, 11.407], [6.655, 0.246, 12.631], [0.953, 4.938, 11.812], [1.933, 3.283, 10.996], [9.579, 6.788, 11.653], [3.424, 5.254, 11.202], [3.142, 10.639, 12.665], [1.021, 8.656, 11.8], [2.093, 6.791, 11.482], [2.681, 7.055, 13.275], [2.976, -0.387, 13.482]], "held_atoms": [0, 1, 2, 3, 4, 5, 6, 7, 8, 9, 10, 11, 12, 13, 14, 15, 16, 17, 18, 19, 20, 21, 22, 23, 24, 25, 26, 27, 28, 29, 30, 31, 32, 33, 34, 35, 36, 37, 38, 39, 40, 41, 42, 43, 44, 45, 46, 47, 48], "kicked_atoms": [93], "direction_of_the_kick": [0, 0, 1], "moves_of_over_0.2_Å_by_the_end_of_the_trial_at_7.94_eV": {"O 89": [0.08, 0.11, 0.19], "F 93": [-0.22, -0.1, 3.09]}}, "notes_on_the_results": {"doubts": ["At 7.526 eV much binding remained where the trajectory stopped, 1.91 eV (25% of the kick). That usually means that the fragment still shares charge with the slab, which r²SCAN exaggerates. Any further loss to the slab is neglected.", "At 7.94 eV much binding remained where the trajectory stopped, 1.93 eV (24% of the kick). That usually means that the fragment still shares charge with the slab, which r²SCAN exaggerates. Any further loss to the slab is neglected."]}, "run_times": ["r²SCAN relaxation in VASP (95 atoms): 855 s on 16 vCPUs (Intel Xeon).", "single point in VASP (r²SCAN), 8 runs (94 to 95 atoms): 195 to 969 s each on 16 vCPUs (AMD EPYC, Intel Xeon).", "single points of a free atom or molecule in VASP, in several spin states (r²SCAN) (1 atoms): 45 s on 16 vCPUs (AMD EPYC).", "a leg of a r²SCAN trajectory in VASP, 7 runs (95 atoms): 2,518 to 8,740 s each on 16 vCPUs (AMD EPYC).", "single points in VASP (r²SCAN, r²SCAN+rVV10, PBEsol, RPBE), 2 runs (94 to 95 atoms): 340 to 704 s each on 16 vCPUs (AMD EPYC).", "single points of a free atom or molecule in VASP, in several spin states (r²SCAN, r²SCAN+rVV10, PBEsol, RPBE) (1 atoms): 59 s on 16 vCPUs (AMD EPYC).", "r²SCAN single point in VASP, with Bader's charges by critic2 (95 atoms): 165 s on 16 vCPUs (AMD EPYC).", "single points in VASP (r²SCAN, HSE06), 2 runs (94 to 95 atoms): 929 to 1,772 s each on 16 vCPUs (Intel Xeon).", "single points of a free atom or molecule in VASP, in several spin states (r²SCAN, HSE06) (1 atoms): 47 s on 16 vCPUs (AMD EPYC)."]}